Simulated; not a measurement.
{"formula": "Na2BaCeSe4", "space_group": "P2/m", "property": "effective masses", "method": {"name": "r²SCAN+rVV10 without spin–orbit coupling or phonons, as the bare bands' conductivity masses, averaged over each edge's carriers at 300 K", "program": "The DFT code and BoltzTraP2 26.3.1"}, "notes": ["A carrier's mass is the harmonic mean over directions.", "The distance to the next band is the least at one k-point, among the states within 0.1 eV of the edge.", "Values are capped at 50 mₑ. A heavier mass is only rough, and the interpolation's noise can make it far too light.", "Coordinates of k are in the reciprocal axes of the conventional cell.", "The remaining notes are on the crystal's structure and ground state.", "r²SCAN leaves the 4f electron of trivalent Ce at the Fermi level, which can make an insulator a metal. A partly filled 4f shell has several states in r²SCAN, and a calculation can end in one that is up to 0.1 eV per atom above the lowest."], "caution": "Some of these results are doubtful; see the notes after them.", "values": {"electron_mass_mₑ": 18, "electron_masses_by_direction_mₑ": {"along b": 6.2, "at 4° from [101]": "over 50", "along [10−1]": "over 50"}, "electron_density_of_states_mass_mₑ": 23, "effective_density_of_conduction_states_at_300_K_per_cm3": 2.8e+21, "conduction_bottom_at": "zone-boundary point k = (0.5, 0.5, 0)", "distance_to_the_next_conduction_band_eV": 0.0, "hole_mass_mₑ": 1.3, "hole_masses_by_direction_mₑ": {"at 16° from the normal to the ab plane": 0.57, "along b": 2.9, "at 16° from a": 4.5}, "hole_density_of_states_mass_mₑ": 3.1, "effective_density_of_valence_states_at_300_K_per_cm3": 1.4e+20, "valence_top_at": "zone-boundary point k = (0.5, 0, −0.5)", "distance_to_the_next_valence_band_eV": 0.2}, "structure": {"cell": {"a": 7.253, "b": 4.373, "c": 7.756, "beta": 110.69}, "sites": [["Na", "1a", 0, 0, 0], ["Na", "1f", 0, 0.5, 0.5], ["Ba", "1e", 0.5, 0.5, 0], ["Ce", "1g", 0.5, 0, 0.5], ["Se", "2m", 0.2571, 0, 0.7139], ["Se", "2n", 0.2615, 0.5, 0.2772]], "relaxed_in": "r²SCAN+rVV10", "starting_structure": "a calculated one from the Alexandria database"}, "ground_state": {"method": "r²SCAN+rVV10", "program": "dft", "energy_above_hull_meV_per_atom": 62, "magnetic_order": "none"}, "notes_on_the_results": {"notes": ["Electrons, whose edge lies at the zone-boundary point k = (0.5, 0.5, 0): 6.23 mₑ along b, 310 at 4° from [101] and over 840 along [10−1], with a harmonic mean of 18.2. Their density-of-states mass, with all bands and valleys, is 23.3 mₑ. At the edge's own wavevector, the next band lies 0.04 eV higher. Among the states within 0.1 eV of the edge, that vertical distance falls to zero.", "HSE06 puts the conduction bottom at zone-boundary point k = (0, 0.5, 0.5), so the electrons' masses may differ from these.", "The gap of these bands, 0.79 eV, is well under HSE06's with spin–orbit coupling, 1.44, so their edges may be other states than the real ones, or have other shapes.", "The conduction band may be cerium's 4f, which r²SCAN misplaces.", "The remaining notes are on the crystal's structure and ground state.", "At its size, the gap in r²SCAN+rVV10 is typically 20 to 40% too narrow, by our tests, and can be under half the real one.", "Its Ce comes out tetravalent, with no moment, which is doubtful in a compound without N, O, F or Cl: in our tests Ce was trivalent in all 30 such compounds that had a gap and a measured structure, though most of their formulas ask for that. So the real crystal, if it exists, may have moments on Ce, and then a narrower gap or none, whatever the method's usual error."], "on_the_method": {"known_error": "We have no test on bands as narrow as its electrons', whose masses depend strongly on the functional, and whose real carriers often hop as small polarons."}}, "run_times": {"this_property": ["r²SCAN+rVV10 single point with band energies, 5 runs (8 atoms, 96 k-points): from 9 s (bands at 260 k-points) to 18 s (bands at 320 k-points) on 16 vCPUs (Intel Xeon), summing to 74 s.", "r²SCAN+rVV10 single point with band energies (8 atoms, 96 k-points, bands at 2 k-points): 11 s on 4 vCPUs (Intel Xeon).", "BoltzTraP2, band interpolation and Boltzmann transport (8 atoms, 10 bands, 591 irreducible k-points): 11 s on 4 vCPUs (Intel Xeon).", "Together these used 21 vCPU-minutes."]}}